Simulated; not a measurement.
{"formula": "BaF4", "space_group": "R-3m", "property": "refractive index and optical absorption", "method": {"name": "r²SCAN by independent particles, moved to HSE06's gap, without excitons, local fields, phonons or spin–orbit coupling", "program": "dft", "known_error": "In our tests on 54 crystals with direct gaps over 1.2 eV, it missed the refractive index measured below the gap by 3% on average, while Abbe numbers were about a quarter too high, and absorption near the edge was often only half the measured."}, "notes": ["The onsets share the error of HSE06's gap. In our tests on 150 semiconductors to which it gave 1 to 4 eV, HSE06 missed the measured gap by 0.3 eV on average, and was up to about 1 eV too narrow in ionic ones.", "Coordinates of k are in the reciprocal axes of the conventional cell.", "The remaining notes are on the crystal's structure and ground state.", "The gap of a halide in r²SCAN is typically 25 to 35% too narrow, by our tests."], "caution": "The crystal's structure or ground state is in some doubt; see the notes after the results.", "structure": {"cell": {"a": 4.695, "c": 11.038}, "sites": [["Ba", "3a", 0, 0, 0], ["F", "6c", 0, 0, 0.2424], ["F", "6c", 0, 0, 0.4274]], "relaxed_in": "r²SCAN", "starting_structure": "a calculated one from the Alexandria database"}, "values": {"refractive_index_at_long_wavelengths": 2.03, "electronic_permittivity": 4.67, "refractive_index_at_589_nm": 2.26, "refractive_index_at_589_nm_by_polarisation": {"across c": 1.51, "along c": 3.77}, "birefringence_at_long_wavelengths": 1.587, "birefringence_at_589_nm": 2.261, "abbe_number": 4.5, "onset_of_direct_absorption_at_1_per_μm_eV": 3.13, "onset_above_band_gap_eV": 0.0, "onset_of_direct_absorption_at_10_per_μm_eV": 3.13, "direct_absorption_at_589_nm_per_μm": 0, "efficiency_of_an_ideal_solar_cell_0.5_μm_thick_by_direct_absorption_percent": 3.2}, "ground_state": {"method": "r²SCAN", "program": "dft", "energy_above_hull_meV_per_atom": 12, "magnetic_order": "none"}, "notes_on_the_results": {"notes": ["Every transition is moved up by 1.02 eV, which makes the least direct gap 3.13 eV, as in HSE06. That is also its band gap.", "The transition across r²SCAN's least direct gap, at a point near k = (0, 0.09, 0.56), is allowed: its Kane energy 2|p|²/m is 1.74 eV, as a mean over polarisations (0.00 across c and 5.2 along c).", "Some polarisation reaches 1 per μm at 3.13 eV, and at 3.51 eV all of them do, a spread of 0.38 eV. By axis, it is first reached at 3.51 eV across c and 3.13 eV along c.", "Up to 10 eV, the mean ε₂, smoothed by 0.1 eV, has peaks of 24 at 3.3 eV and 1.9 at 9.1 eV.", "The mean indices, the absorption, its onsets and the efficiency are from n and k averaged over the three principal polarisations, whose permittivities are the eigenvalues of the complex tensor. The electronic permittivity is the mean of those eigenvalues in the static limit, and so needn't be the mean index squared.", "Sunlight (AM1.5G) offers 1.2 mA/cm² above the band gap of 3.13 eV, of which a film 500 nm thick on a mirror, with no reflection at its front, absorbs 1.2. With only the radiative loss of a perfect absorber with that gap, a film's efficiency would be 3.2%.", "At photon energies where a polarisation has a negative ε₁ and an ε₂ under 0.05, it reflects light and hardly absorbs it, so its k counts as zero in the absorption, the onsets and the efficiency.", "The remaining notes are on the crystal's structure and ground state.", "The crystal's relaxation moved far from the starting structure."]}, "run_times": {"this_property": ["HSE06 single point with band energies (5 atoms, 5×5×5 k-mesh, bands at 10 k-points): 10 s on 16 vCPUs (AMD EPYC).", "r²SCAN single point with independent-particle optics (5 atoms, 6×6×6 k-mesh, 40 bands, k·p interpolation between the k-points): 12 s on 4 vCPUs (Intel Xeon).", "r²SCAN single point with independent-particle optics (5 atoms, 6×6×6 k-mesh, 1 k-point for the optics, 13 empty bands): 4 s on 4 vCPUs (Intel Xeon).", "Together these used 3.7 vCPU-minutes."]}}